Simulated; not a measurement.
{"formula": "LaIrSi2", "space_group": "R-3m", "property": "optical response and colour of a metal", "method": {"name": "r²SCAN", "program": "dft", "known_error": "In our tests on 21 metals, its reflectance near 633 nm missed the measured one by 4 percentage points in the median, but by 19 to 28 in copper, TiN and AuAl₂, and in an earlier test by 38 in VN."}, "notes": ["The spectrum is that of independent particles, without local fields or spin–orbit coupling. The free electrons' damping isn't calculated, but taken as 0.1 eV. The transitions between bands are smeared by 0.1 eV, and their lifetimes, which would smooth peaks and dips, are left out.", "A reflectance is a flat surface's at normal incidence, and the colour is that of its mirror reflection in daylight. They and ε are means over polarisations. The film is free-standing and has that mean ε, and the sunlight is AM1.5G. The sphere is far smaller than the wavelength, and a value for a range is a mean over photon energy.", "r²SCAN misplaces the f levels of La, so the transitions from or to them are unreliable.", "The lowest plasmon is taken as the first energy at which ε₁ rises through zero with an ε₂ under 2, or under 5 if that zero is sharp. The strongest peak of energy loss can lie far higher. Over 8 eV ε₁ often grazes zero, so the plasmon can be many eV wide, and another zero could have counted. Its energy hasn't been tested against measurement."], "structure": {"cell": {"a": 4.104, "c": 15.947}, "sites": [["La", "3a", 0, 0, 0], ["Ir", "3b", 0, 0, 0.5], ["Si", "6c", 0, 0, 0.2069]], "relaxed_in": "r²SCAN", "starting_structure": "a calculated one from the Alexandria database"}, "values": {"unscreened_plasma_energy_of_free_electrons_eV": 3.48, "least_unscreened_plasma_energy_over_polarisations_eV": 2.79, "polarisation_of_plasmon_and_onset": "across c", "lowest_plasmon_eV": 15.81, "interband_onset_eV": null, "reflectance_percent": {"450 nm": 38, "550 nm": 39, "633 nm": 42, "650 nm": 43}, "permittivity_at_633_nm": {"ε1": 1.6, "ε2": 12}, "interband_ε2": {"0.5 eV": 63, "0.75 eV": 45, "1 eV": 29, "1.25 eV": 19, "1.5 eV": 14, "2 eV": 12, "3 eV": 11, "5 eV": 8.4}, "colour_CIELAB": {"L*": 69, "a*": 3, "b*": 2, "C*": 3}, "sunlight_absorbed_by_an_opaque_piece_percent": 49, "daylight_through_a_10_nm_film_percent": 38, "width_of_hyperbolic_range_eV": 0.0, "absorption_of_a_small_sphere_in_water_um2_per_um3": {"400 to 700 nm": 17, "700 to 1350 nm": 8.3}, "mean_interband_ε2_from_800_to_2500_nm": 32}, "ground_state": {"method": "r²SCAN", "program": "dft", "energy_above_hull_meV_per_atom": 28, "magnetic_order": "none"}, "notes_on_the_results": {"notes": ["The free electrons' plasma energy is 3.48 eV (3.8 across c and 2.8 along c). The plasmon is given for light polarised across c, where the crystal conducts best. That polarisation's ε₁ first rises through zero at 1.78 eV, but with an ε₂ of 14 that is too damped to count as a plasmon. The lowest zero that is sharp, or has little loss, is the plasmon at 15.81 eV.", "Up to 8 eV, the mean ε₂ of the transitions between bands has local peaks of 63 at 0.5 eV and 11 at 5.7 eV. For light polarised across c, the ε₂ of the transitions between bands is already over 1 at 0.3 eV, the lowest energy that is looked at, so no onset is given. A clear window, in which it stays under 1 just above the plasmon, is looked for only where the plasmon lies under 5 eV.", "At 633 nm, depending on the polarisation, it reflects 45% across c and 38% along c, a contrast of 7 points.", "The absorption of a small sphere of it in water has no strong, clear peak between 0.5 and 5 eV. The sphere's plasmon needs ε₁ near −3.5 and a small ε₂.", "From 1.46 eV to 1.77 eV, ε₁ is negative for one polarisation and positive for another, and that is the widest of several such stretches. But to count as hyperbolic it has to be larger in size than ε₂ in both, and no such range is 0.05 eV wide. Within that stretch it comes nearest at 1.54 eV, where ε is −2.8 + 16i across c and 1.7 + 10i along c.", "The remaining notes are on the crystal's structure and ground state.", "The crystal lies 28 meV per atom above another structure of this formula, one built by analogy with a form of CeIrSi₂, in space group Cmcm."]}, "run_times": {"this_property": ["r²SCAN single point with independent-particle optics (4 atoms, 864 k-points, 60 bands, k·p interpolation between the k-points): 40 s on 4 vCPUs (AMD EPYC)."]}}